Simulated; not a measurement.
{"formula": "SrZrO3", "space_group": "P4/mbm", "property": "band gap under pressure", "method": {"name": "r²SCAN, from cells of slightly less and more volume with the shape and atoms relaxed, at 0 K", "program": "dft", "known_error": "In our tests of r²SCAN on nine mostly stiff crystals without moments, the gap's dE/d ln V was on average 1.0 eV from the measured one and its dE/dP 7 meV per GPa, though a soft crystal's error per GPa can be many times that."}, "notes": ["The remaining notes are on the crystal's structure and ground state.", "The gap in r²SCAN is typically 20 to 30% too narrow, by our tests."], "caution": "Some of these results are doubtful; see the notes after them.", "structure": {"cell": {"a": 5.775, "c": 4.185}, "sites": [["Sr", "2c", 0, 0.5, 0.5], ["Zr", "2a", 0, 0, 0], ["O", "2b", 0, 0, 0.5], ["O", "4g", 0.1941, 0.6941, 0]], "relaxed_in": "r²SCAN", "starting_structure": "a calculated one from the Materials Project"}, "values": {"gap_slope_with_pressure_meV_per_GPa": 12.4, "gap_slope_with_log_volume_eV": -1.92, "least_direct_gap_slope_with_log_volume_eV": -0.25, "hydrostatic_bulk_modulus_GPa": 155}, "measured": ["Measured on SrZrO3 (Pnma): bulk modulus 157 GPa (powder, quoted from McKnight et al. and Knight and Bull)."], "ground_state": {"method": "r²SCAN", "program": "dft", "energy_above_hull_meV_per_atom": 17, "band_gap_eV": 3.84, "magnetic_order": "none"}, "notes_on_the_results": {"notes": ["With 2% less and more volume (steps of 0.02 in ln V), and the shape and atoms relaxed, the pressure changes by +3.23 and −2.98 GPa, which is a bulk modulus of 155 GPa. Each 1% of volume changes a by 0.39% and c by 0.23%.", "The r²SCAN gap changes by +37 meV when squeezed and by −39 meV when stretched, so dE/d ln V is −1.92 eV and dE/dP is 12.4 meV per GPa.", "The least direct gap changes by +3 meV when squeezed and by −7 meV when stretched, so its dE/d ln V is −0.25 eV and its dE/dP is 1.6 meV per GPa. The two sides differ, so that slope is rough.", "A slope of under 1 eV in the volume is within the method's error, so even its sign is unsure.", "The remaining notes are on the crystal's structure and ground state.", "The crystal lies 17 meV per atom above another structure of this formula, a measured one (COD 1528398) in space group Pnma."]}, "run_times": {"this_property": ["r²SCAN relaxation in a fixed cell, 4 runs (10 atoms, 300 k-points): from 6 s (1 step) to 9 s (3 steps) on 16 vCPUs (AMD EPYC), summing to 28 s.", "r²SCAN relaxation in a fixed cell (10 atoms, 300 k-points, 1 step): 12 s on 4 vCPUs (AMD EPYC).", "r²SCAN single point with band energies, 3 runs (10 atoms, 72 k-points, bands at 58 k-points): 8 s each on 4 vCPUs (AMD EPYC), summing to 24 s.", "Together these used 9.9 vCPU-minutes."]}}